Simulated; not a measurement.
{"formula": "CaPd6Cu6", "space_group": "Immm", "property": "relaxed structure and formation energy", "method": {"name": "r²SCAN", "program": "dft", "known_error": "On alloys and other crystals with few anions or none in our tests, it missed measured formation enthalpies by 0.05 eV per atom and volumes by 1.5% on average. Its competing phases and elements may have used any of our builds. Put on one zero, their energies agreed within 0.13 meV per atom in nine of ten, but about one magnetic run in fifty ended in another state."}, "notes": ["A learned potential took the relaxation's first steps, and DFT finished it. No distortion of lower symmetry was looked for, except any that an order of spins or orbitals brings, so the crystal may be unstable against one.", "The hull is built from a list of measured and predicted phases of these elements, in the same method. Most of those were relaxed by a learned potential and then loosely by DFT, which in a few left the potential's cell as it was.", "In our tests the cohesive energies of 22 transition metals missed by 0.4 eV per atom on average, and a compound carries its elements' errors in proportion.", "The states at the Fermi level are averaged over about 0.1 eV.", "A label such as Pd1 counts that element's sites, in the structure's order.", "The formation energy is relative to fcc Ca, fcc Pd (ferromagnetic in r²SCAN, unlike the real metal; the moments lower that metal by about 10 meV per Pd atom) and fcc Cu.", "Our list of phases has no other structure of this formula, so none was compared."], "structure": {"cell": {"a": 4.917, "b": 8.582, "c": 8.776}, "sites": [["Ca", "2a", 0, 0, 0], ["Pd", "4g", 0, 0.345, 0], ["Pd", "4h", 0, 0.3067, 0.5], ["Pd", "4i", 0, 0, 0.3486], ["Cu", "4j", 0.5, 0, 0.2354], ["Cu", "8k", 0.25, 0.25, 0.25]], "relaxed_in": "r²SCAN", "before_relaxation": {"source": "a calculated one from the Alexandria database", "space_group": "Immm", "cell": {"a": 4.988, "b": 8.679, "c": 8.888}, "sites": [["Ca", "2a", 0, 0, 0], ["Pd", "4g", 0, 0.3453, 0], ["Pd", "4h", 0, 0.3065, 0.5], ["Pd", "4i", 0, 0, 0.349], ["Cu", "4j", 0.5, 0, 0.235], ["Cu", "8k", 0.25, 0.25, 0.25]]}}, "values": {"formation_energy_eV_per_atom": -0.263, "energy_above_hull_meV_per_atom": 0, "cohesive_energy_eV_per_atom": 4.11, "band_gap_eV": 0.0, "states_at_fermi_level_per_eV_per_atom": 0.28, "unenhanced_sommerfeld_coefficient_mJ_per_K2_per_mol_of_atoms": 0.67, "density_g_per_cm3": 9.5, "volume_Å3_per_atom": 14.24, "magnetic_order": "none", "dimensions_of_bonding": 3, "is_polar": false, "nearest_neighbours_Å": {"Cu–Cu": 2.46, "Pd–Cu": 2.56, "Ca–Pd": 2.96}, "neighbours": {"Ca": "8 Pd (2 at 2.96, 4 at 2.97 and 2 at 3.06 Å) and 12 Cu (4 at 3.21 and 8 at 3.31 Å)", "Pd1": "6 Cu (4 at 2.64 and 2 at 2.68 Å), 7 Pd (1 at 2.66, 2 at 2.78 and 4 at 3.10 Å) and 1 Ca at 2.96 Å", "Pd2": "6 Cu (4 at 2.56 and 2 at 2.65 Å), 4 Pd (2 at 2.78 and 2 at 2.95 Å) and 2 Ca at 2.97 Å", "Pd3": "6 Cu (4 at 2.62 and 2 at 2.65 Å), 7 Pd (1 at 2.66, 2 at 2.95 and 4 at 3.10 Å) and 1 Ca at 3.06 Å", "Cu1": "4 Cu at 2.48 Å, 6 Pd (4 at 2.65 and 2 at 2.68 Å) and 2 Ca at 3.21 Å [distorted icosahedron]", "Cu2": "4 Cu (2 at 2.46 and 2 at 2.48 Å), 6 Pd (2 at 2.56, 2 at 2.62 and 2 at 2.64 Å) and 2 Ca at 3.31 Å [icosahedron]"}, "lowest_mixture_of_other_formulas": [{"formula": "Pd3Cu4", "space_group": "R-3", "share_of_atoms": 0.646, "formation_energy_eV_per_atom": -0.121, "structure_is_from": "Alexandria"}, {"formula": "CaPd2", "space_group": "Fd-3m", "share_of_atoms": 0.231, "formation_energy_eV_per_atom": -0.716, "structure_is_from": "the Materials Project"}, {"formula": "PdCu3", "space_group": "P4/mmm", "share_of_atoms": 0.123, "formation_energy_eV_per_atom": -0.102, "structure_is_from": "the Materials Project"}], "energy_above_that_mixture_meV_per_atom": -7}, "notes_on_the_results": {"notes": ["The relaxed crystal is itself among the listed phases, one from Alexandria.", "No lower state came from starting with parallel spins."]}, "run_times": {"relaxation_and_ground_state": ["The learned potential PET-MAD, first guess at the structure, which DFT may not use (13 atoms): 11 s on 4 vCPUs (AMD EPYC).", "r²SCAN single point, 4 runs (13 atoms): from 14 s (45 k-points, spin-polarised) to 24 s (160 k-points, spin-polarised, light settings) on 4 vCPUs (AMD EPYC), summing to 76 s.", "r²SCAN single point (13 atoms, 500 k-points): 11 s on 16 vCPUs (AMD EPYC).", "r²SCAN relaxation (13 atoms, 256 k-points, 4 steps): 13 s on 16 vCPUs (AMD EPYC).", "r²SCAN single point with band energies (13 atoms, 256 k-points, bands at 228 k-points): 22 s on 16 vCPUs (AMD EPYC).", "Together these used 18 vCPU-minutes."]}}